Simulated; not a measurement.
{"formula": "Hf2Pt9Bi", "space_group": "P4/mmm", "property": "relaxed structure and formation energy", "method": {"name": "r²SCAN", "program": "dft", "known_error": "On alloys and other crystals with few anions or none in our tests, it missed measured formation enthalpies by 0.05 eV per atom and volumes by 1.5% on average. Its competing phases and elements may have used any of our builds. Put on one zero, their energies agreed within 0.13 meV per atom in nine of ten, but about one magnetic run in fifty ended in another state."}, "notes": ["A learned potential took the relaxation's first steps, and DFT finished it. No distortion of lower symmetry was looked for, except any that an order of spins or orbitals brings, so the crystal may be unstable against one.", "The values with spin–orbit coupling rest on a further run, with no atom moved. All the others leave it out. In our tests on four compounds of Pb, formation energies lay 0.12 eV per atom below measured enthalpies on average without the coupling, and 0.03 below with it.", "The hull is built from a list of measured and predicted phases of these elements, in the same method. Most of those were relaxed by a learned potential and then loosely by DFT, which in a few left the potential's cell as it was.", "In our tests the cohesive energies of 22 transition metals missed by 0.4 eV per atom on average, and a compound carries its elements' errors in proportion.", "Without spin–orbit coupling, which lowers free atoms of Tl, Pb, Bi and Po, the cohesive energy is too high.", "The states at the Fermi level are averaged over about 0.1 eV.", "A label such as Pt1 counts that element's sites, in the structure's order.", "The formation energy is relative to hcp Hf, fcc Pt and rhombohedral Bi.", "Our list of phases has no other structure of this formula, so none was compared."], "values": {"formation_energy_eV_per_atom": -0.76, "energy_above_hull_meV_per_atom": 68, "cohesive_energy_eV_per_atom": 6.27, "band_gap_eV": 0.0, "states_at_fermi_level_per_eV_per_atom": 0.29, "unenhanced_sommerfeld_coefficient_mJ_per_K2_per_mol_of_atoms": 0.69, "density_g_per_cm3": 19.3, "volume_Å3_per_atom": 16.65, "magnetic_order": "none", "formation_energy_with_spin_orbit_eV_per_atom": -0.707, "band_gap_with_spin_orbit_eV": 0.0, "states_at_fermi_level_with_spin_orbit_per_eV_per_atom": 0.26, "dimensions_of_bonding": 3, "is_polar": false, "nearest_neighbours_Å": {"Hf–Pt": 2.79, "Pt–Pt": 2.8, "Pt–Bi": 2.86}, "neighbours": {"Hf": "12 Pt (4 at 2.79, 4 at 2.84 and 4 at 2.86 Å) [cuboctahedron]", "Pt1": "4 Bi at 2.86 Å and 8 Pt at 2.99 Å [cuboctahedron]", "Pt2": "8 Pt (4 at 2.83 and 4 at 2.86 Å) and 4 Hf at 2.84 Å [cuboctahedron]", "Pt3": "8 Pt (4 at 2.80 and 4 at 2.83 Å) and 4 Hf at 2.86 Å [cuboctahedron]", "Pt4": "2 Hf at 2.79 Å, 8 Pt (2 at 2.80, 4 at 2.86 and 2 at 2.99 Å) and 2 Bi at 2.99 Å [cuboctahedron]", "Bi": "12 Pt (4 at 2.86 and 8 at 2.99 Å) [cuboctahedron]"}, "shortest_distances_of_other_pairs_Å": {"Hf–Hf": 3.98}, "lowest_mixture_of_other_formulas": [{"formula": "HfPt3", "space_group": "P6_3/mmc", "share_of_atoms": 0.533, "formation_energy_eV_per_atom": -1.15, "structure_is_from": "the Materials Project"}, {"formula": "HfPt8", "space_group": "I4/mmm", "share_of_atoms": 0.3, "formation_energy_eV_per_atom": -0.561, "structure_is_by_analogy": true}, {"formula": "PtBi", "space_group": "P6_3/mmc", "share_of_atoms": 0.167, "formation_energy_eV_per_atom": -0.277, "structure_is_from": "the Materials Project"}], "energy_above_that_mixture_meV_per_atom": 68}, "structure": {"cell": {"a": 4.042, "c": 12.223}, "sites": [["Hf", "2g", 0, 0, 0.3373], ["Pt", "1c", 0.5, 0.5, 0], ["Pt", "2e", 0, 0.5, 0.5], ["Pt", "2h", 0.5, 0.5, 0.3378], ["Pt", "4i", 0, 0.5, 0.1797], ["Bi", "1a", 0, 0, 0]], "relaxed_in": "r²SCAN", "before_relaxation": {"source": "a calculated one from the Alexandria database", "space_group": "P4/mmm", "cell": {"a": 4.071, "c": 12.312}, "sites": [["Hf", "2g", 0, 0, 0.3374], ["Pt", "1c", 0.5, 0.5, 0], ["Pt", "2e", 0, 0.5, 0.5], ["Pt", "2h", 0.5, 0.5, 0.338], ["Pt", "4i", 0, 0.5, 0.1803], ["Bi", "1a", 0, 0, 0]]}}, "notes_on_the_results": {"notes": ["No lower state came from starting with parallel spins."]}, "run_times": {"relaxation_and_ground_state": ["The learned potential PET-MAD, first guess at the structure, which DFT may not use (12 atoms): 22 s on 4 vCPUs (AMD EPYC).", "r²SCAN single point, 5 runs (12 atoms): from 14 s (144 k-points, light settings) to 45 s (432 k-points) on 4 vCPUs (Intel Xeon), summing to 2.6 min.", "r²SCAN relaxation (12 atoms, 243 k-points, 4 steps): 5 s on 16 vCPUs (AMD EPYC).", "r²SCAN single point with band energies (12 atoms, 256 k-points, bands at 130 k-points): 23 s on 16 vCPUs (Intel Xeon).", "r²SCAN single point with density of states (12 atoms, 147 k-points, 1,176-point k-mesh for the density of states): 19 s on 16 vCPUs (Intel Xeon).", "r²SCAN+SOC single point with density of states (12 atoms, 147 k-points, 1,176-point k-mesh for the density of states): 56 s on 16 vCPUs (Intel Xeon).", "Together these used 39 vCPU-minutes."]}}